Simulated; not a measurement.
{"formula": "Ag2AlBS4", "space_group": "I-4", "property": "point defect", "of": {"defect": "B on Al's site"}, "method": {"name": "r²SCAN supercell at one k-point, searched from several starting structures in PBEsol, corrected for its size, and set against HSE06's band edges", "program": "VASP 6.6.1, with our DFT code for the band edges and the permittivity, and pydefect 0.10.1 for the correction"}, "notes": ["Charges from +2 to −4 were calculated, in a supercell of 48 atoms whose images lie 10.0 Å apart. There, at one mean-value k-point, away from Γ, VASP relaxed 21 defect structures with PBEsol, and then, with r²SCAN, the best at each charge that the defect held. A relaxation stops, often at its first step in the second functional, once it is predicted to gain under 4 meV more in the first or 8 meV in the second, and that gain is counted. One that runs out of steps may have up to 50 meV left. The size correction (after Kumagai and Oba) uses a static permittivity of 8.0 to 8.7 by axis.", "An electron that might trap itself beside it wasn't sought. Only the nearest neighbours are listed, so longer bonds may be left out.", "The remaining notes are on the crystal's structure and ground state.", "r²SCAN puts Cu's and Ag's filled d levels too high, so such a compound's gap is typically 0.6 to 1.1 eV too narrow, and can close."], "caution": "Some of these results are doubtful; see the notes after them.", "values": {"stable_charges": null, "transition_levels": null, "formation_energy_with_fermi_level_at_valence_band_top_eV": null, "formation_energy_with_fermi_level_in_mid_gap_eV": null}, "structure": {"cell": {"a": 5.59, "c": 9.546}, "sites": [["Ag", "2a", 0, 0, 0], ["Ag", "2c", 0, 0.5, 0.25], ["Al", "2b", 0, 0, 0.5], ["B", "2d", 0, 0.5, 0.75], ["S", "8g", 0.1821, 0.2784, 0.6353]], "relaxed_in": "r²SCAN", "starting_structure": "a calculated one from the Alexandria database"}, "ground_state": {"method": "r²SCAN", "program": "our DFT code", "energy_above_hull_meV_per_atom": 28, "magnetic_order": "none"}, "notes_on_the_results": {"notes": ["The band edges are HSE06's, by our DFT code, 3.2 eV apart. Aligned by the mean electrostatic potential, HSE06's valence-band top lies 0.53 eV below r²SCAN's, and its conduction-band bottom 0.16 eV above r²SCAN's, whose gap is 2.54 eV with the supercell's settings. Unless it is said below, a deep level stays put while those edges move, so its depth changes by that edge's shift.", "The defect's levels aren't settled, since at a charge of −2 and −4 the whole cell rearranged. Started from the same rearrangement, the perfect supercell gains nothing that matters in PBEsol, so the rearrangement is the defect's own, and reaches too far for this cell.", "The study goes on without counting those runs of the defect, so none of the numbers below is settled. That leaves no calculated state at a charge of −4, though one there may be stable. It may lie far lower, so any formation energy below may be far too high, and any charge beyond those that were calculated is a guess. As the Fermi level rises through the gap, the defect's charge goes from 0 to −2. (0/−2) lies 3.16 eV above the valence-band top and 0.07 eV below the conduction-band bottom. It takes more than one electron at once, but there the charge −1 lies 0.09 eV higher, so near that a negative U isn't shown.", "At a charge of 0, it has 4 S at 1.99 Å, where Al had 4 S at 2.26 Å. At a charge of −2, it has 3 S at 1.92 to 2.04 Å and 1 Ag at 2.18 Å, where Al had 4 S at 2.26 Å (of which 1 S is now 3.46 Å away), and lies 1.2 Å off the site, and one Ag atom has moved 1.1 Å off its site.", "Formation energy, not settled: 0.51 eV with the Fermi level in mid-gap (0.51 eV at the valence-band top and 0.37 eV at the conduction-band bottom), under the conditions of growth that favour the defect most, with chemical potentials, counted from the elements at 0 K, of −0.54 eV for B and −2.70 eV for Al, in equilibrium with solid AgAlS₂ from the Materials Project and solid AgBS₂ (structure by analogy). These energies put the crystal 28 meV per atom above its competing phases of other formulas, which is within the functional's error, so it is taken as level with them, which narrows the chemical potentials' range or fixes them.", "At a charge of −2 the defect can capture a hole from the valence-band top, which frees 3.07 eV. Its luminescence isn't settled, since its levels aren't, so these numbers are only for information. The atoms then move, by 20.6 amu^½ Å in mass-weighted distance, and give 0.51 eV to phonons, so the emission peaks at 2.56 eV. Of that relaxation, 0.13 eV is the correction for the cell's size, mostly for the ions' polarisation beyond it. The motion and its forces are only those within the cell. By the forces that set off that motion, the phonons' mean energy is 38 meV, and so the Huang–Rhys factor is 13. That makes the band 0.33 eV wide at half its height in the cold, and 0.41 eV at 300 K. The two states' parabolas cross 3.2 eV up, which is the classical barrier to capture without light. Any error in HSE06's gap passes into these energies. This capture is at the level (−1/−2), 3.07 eV above the valence-band top and 0.16 eV below the conduction-band bottom. That isn't among the levels above, since the state at a charge of −1 misses being stable by 0.09 eV where it comes nearest. In that state, with one unpaired electron and 61% of the atoms' spin on one Ag, one B, one S and one Al, it has 4 S at 1.95 to 1.99 Å, where Al had 4 S at 2.26 Å.", "At a charge of −2 and −4 at least one starting structure didn't settle, or rearranged the whole cell, and is left out. That near the conduction-band bottom, and at so high a charge, (0/−2) may not lie in the gap at all, given the error of the correction for the cell's size.", "These further numbers aren't settled. States at a charge of −2 and −4 aren't counted, since the whole cell rearranged. If they are counted, then by r²SCAN's own states, at 0, −1, −2, −3 and −4, (0/−2) lies 0.17 eV below the conduction-band bottom, and (−2/−4) lies 0.05 eV below the conduction-band bottom."], "on_the_method": {"known_error": "This sort of defect wasn't checked systematically, but donors' levels deeper than 0.1 eV were 0.4 eV from measured ones on average, and anion vacancies' 0.6 eV; formation energies were 0.5 eV off for Schottky and Frenkel pairs, nearly all in halides, and a like calculation of neutral oxygen vacancies was 0.8 eV off."}}, "run_times": {"this_property": ["Our DFT code, r²SCAN single point (8 atoms, 4×4×4 k-mesh): 12 s on 4 vCPUs (AMD EPYC 7R43).", "Our DFT code, HSE06 single point with band energies (8 atoms, 4×4×4 k-mesh, bands at 1 k-point): 19 s on 16 vCPUs (Intel Xeon).", "Our DFT code, r²SCAN single point with band energies (8 atoms, 128 k-points, bands at 4 k-points): 8 s on 4 vCPUs (Intel Xeon Platinum 8488C).", "Our DFT code, r²SCAN DFPT Γ-point phonons, permittivity and Born charges with their ground state (8 atoms, 5×5×5 k-mesh, further k-points of its own for the field's response): 19 s on 16 vCPUs (AMD EPYC).", "pydefect, finite-size charge corrections, 25 runs: 2 to 3 s each on 4 vCPUs, summing to 60 s.", "Its runs, timed or not, include those on the perfect crystal, and any on an element, but not those behind its hull of competing phases."]}}